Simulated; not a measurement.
{"formula": "Na2Fe(SO4)F3", "space_group": "P2_1/m", "property": "orbital make-up of the electronic states", "method": {"name": "r²SCAN+U (U = 2.5 eV on Fe), with Löwdin's projections of the states", "program": "our DFT code", "known_error": "In our tests on eleven compounds of Cr to Ni, VASP's U, which acts on other orbitals than our DFT code's, gave the d states 1 to 9 points more of the valence edge, in one made the lowest empty state another band's, and moved the d states' centre up by up to 0.4 eV and the anion's p down by up to 0.6 in the five where those were compared, while another choice of orbitals often changes a share by 10 to 60% of itself."}, "notes": ["Our DFT code projects the states on free atoms' orbitals, made orthogonal by Löwdin's method, and our own script averages over energy, so counts and shares are approximate.", "A shell's centre is the mean energy of the middle 80% of its filled states, over all its element's atoms, and its marks are the means around their 10% and 90% points. Its count includes its share of the bonds, so a formally empty shell has one too.", "What a shell has below the lowest energy that is counted, as in the 2s bands of N, O and F, is left out, so its count can be short.", "Energies are from the valence-band top, and states are counted down to −12 eV. A shell may have gaps between its marks, so its centre is a mean and needn't be a level. Weight in a distant band can pull a mark far out, and the centre too.", "The U lowers the filled states of the shell that it acts on and raises the empty ones, so these figures depend on its size.", "The shares of the highest filled and the lowest empty state are means over any states that are degenerate with them. Those within 0.3 eV can differ, since a flatter band nearby can outweigh that state.", "The rest of the states lies in shells that aren't named, such as most elements' outer s, or in no orbital, as between the atoms. Most metals' empty p shells aren't projected on, so their neighbours' counts and shares take in part of that weight.", "The remaining notes are on the crystal's structure and ground state.", "In our tests on oxides, the gap in r²SCAN with a U missed measured ones by 0.5 eV on average, and was about as often too wide as too narrow.", "r²SCAN+U can choose the wrong magnetic order, or give one to a crystal that really has none."], "structure": {"cell": {"a": 5.665, "b": 7.385, "c": 6.907, "beta": 110.18}, "sites": [["Na", "2a", 0, 0, 0], ["Na", "2e", 0.0632, 0.25, 0.5921], ["Fe", "2d", 0.5, 0, 0.5], ["S", "2e", 0.5362, 0.25, 0.1191], ["O", "2e", 0.2745, 0.25, 0.9772], ["O", "2e", 0.7225, 0.25, 0.0181], ["O", "4f", 0.4204, 0.5858, 0.7442], ["F", "2e", 0.4556, 0.25, 0.5764], ["F", "4f", 0.147, 0.5063, 0.3496]], "relaxed_in": "r²SCAN+U (U = 2.5 eV on Fe)", "starting_structure": "a calculated one from the Materials Project"}, "values": {"filled_shells": {"Fe 3d": {"electrons_per_atom": 5.5, "centre_eV": -5.93, "lower_mark_eV": -7.5, "upper_mark_eV": -2.2}, "S 3p": {"electrons_per_atom": 1.2, "centre_eV": -5.9, "lower_mark_eV": -7.4, "upper_mark_eV": -3.1}, "O 2p": {"electrons_per_atom": 4.9, "centre_eV": -2.67, "lower_mark_eV": -6.9, "upper_mark_eV": -0.3}, "F 2p": {"electrons_per_atom": 5.7, "centre_eV": -3.16, "lower_mark_eV": -5.3, "upper_mark_eV": -2.0}}, "shares_within_0.3_eV_of_the_valence_band_top_percent": {"O 2p": 92, "F 2p": 4, "Fe 3d": 3, "the rest": 1}, "shares_within_0.3_eV_of_the_conduction_band_bottom_percent": {"Fe 3d": 91, "F 2p": 5, "O 2p": 3, "the rest": 1}, "shares_of_the_highest_filled_state_percent": {"O 2p": 92, "F 2p": 3, "Fe 3d": 3, "the rest": 1}, "shares_of_the_lowest_empty_state_percent": {"Fe 3d": 92, "O 2p": 4, "F 2p": 3, "the rest": 1}}, "ground_state": {"method": "r²SCAN+U", "program": "our DFT code", "energy_above_hull_meV_per_atom": 3, "magnetic_order": "antiferromagnetic"}, "run_times": {"this_property": ["Our DFT code, r²SCAN+U single point with density of states (22 atoms, 80 k-points, 792-point k-mesh for the density of states, spin-polarised): 2.3 min on 16 vCPUs (AMD EPYC)."]}}